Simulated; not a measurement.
{"formula": "Hf3S", "space_group": "Cmcm", "property": "electric field gradients and quadrupole couplings", "method": {"name": "r²SCAN", "program": "dft", "known_error": "In our tests on 74 crystals, 83 quadrupole couplings of various elements lay typically 10% from the measured ones, and within 25% four times in five, though small ones can be far off."}, "notes": ["The gradients are for atoms at rest. Vzz is the tensor's principal value of largest size. A coupling is the size of eQVzz/h, for the isotope's tabulated quadrupole moment Q (Stone, IAEA, INDC(NDS)-0833, 2021). A site's number counts its element's sites in the structure's order.", "Spin–orbit coupling is left out, which can move the gradients at and beside Hf. In our tests it moved some heavy elements' by next to nothing, and Bi's in Bi₂Se₃ by over half."], "caution": "Some of these results are doubtful; see the notes after them.", "values": {"sites": {"Hf1": {"Vzz_1e21_V_per_m2": 30.4, "asymmetry": 0.43, "isotope": "177Hf", "quadrupole_coupling_size_MHz": 2479, "highest_NQR_line_MHz": 521}, "Hf2": {"Vzz_1e21_V_per_m2": 5.77, "asymmetry": 0.31, "isotope": "177Hf", "quadrupole_coupling_size_MHz": 470, "highest_NQR_line_MHz": 99.8}, "S": {"Vzz_1e21_V_per_m2": -2.73, "asymmetry": 0.79, "Vzz_axis": "along a", "isotope": "33S", "quadrupole_coupling_size_MHz": 4.58, "highest_NQR_line_MHz": 2.52}}}, "structure": {"cell": {"a": 3.471, "b": 10.084, "c": 8.604}, "sites": [["Hf", "4c", 0, 0.0666, 0.25], ["Hf", "8f", 0, 0.3647, 0.0448], ["S", "4c", 0, 0.7782, 0.25]], "relaxed_in": "r²SCAN", "starting_structure": "a calculated one from the Alexandria database"}, "ground_state": {"method": "r²SCAN", "program": "dft", "energy_above_hull_meV_per_atom": 95, "magnetic_order": "none"}, "notes_on_the_results": {"notes": ["By Löwdin's projections, S's p orbital along the axis of Vzz holds 1.50 electrons, and the two across it 1.46 each on average. These counts move charge from anions to cations, so they compare only between sites with like neighbours, and to about 0.03 electron. So small an imbalance says little about the gradient.", "At Hf1 and Hf2, a coarser mesh of k-points may change the gradient by up to a quarter, or by 0.04 × 10²¹ V/m² where it is small."]}, "run_times": {"this_property": ["r²SCAN single point with electric field gradients, 2 runs (8 atoms): 12 s (1,280 k-points) and 46 s (2,688 k-points) on 16 vCPUs.", "r²SCAN single point (8 atoms, 600 k-points): 32 s on 4 vCPUs (AMD EPYC).", "Together these used 18 vCPU-minutes."]}}